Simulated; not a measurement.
{"formula": "Sr5V3O12(O2)", "space_group": "P6_3/m", "property": "core-level shift in X-ray photoemission", "of": {"line": "O 1s", "reference": "IrO₂, in space group 136"}, "method": {"name": "r²SCAN without spin–orbit coupling, with a core electron taken out of one atom in a supercell of 88 atoms, and the valence electrons relaxed (ΔSCF). Our own script subtracts the reference crystal's result", "program": "VASP 6.6.1", "known_error": "Our only tests on magnets were ten lines of Fe, Co, Ni, NiO, Co₃Sn₂S₂, CuBi₂O₄ and VN (to which r²SCAN gives moments), of which divalent Cu's lay 1.5 eV below the measured one, and the others from 0.7 below to 0.4 above, while in ionic oxides without moments most lines were about 1 eV too high."}, "notes": ["A positive shift is a higher binding energy than the reference's. The initial-state part is from the level's depth in the ground state, and the screening part is positive where the hole is screened less well than in the reference. Satellites, vibrations and surfaces are left out.", "The level's depth is from the crystal's own cell, and the screening part from two runs of the supercell with the same settings, with the hole and without. There the hole's atom is a species of its own, and the others may have softer PAW files.", "The reference was calculated at its measured structure.", "The remaining notes are on the crystal's structure and ground state.", "r²SCAN can give a metal moments that are too large, or that the real one lacks, and can choose the wrong order."], "caution": "Some of these results are doubtful; see the notes after them.", "structure": {"cell": {"a": 10.075, "c": 7.379}, "sites": [["Sr", "4f", "1/3", "2/3", 0.0013], ["Sr", "6h", 0.0067, 0.2504, 0.25], ["V", "6h", 0.4015, 0.3695, 0.25], ["O", "4e", 0, 0, 0.0897], ["O", "6h", 0.1637, 0.68, 0.25], ["O", "6h", 0.5286, 0.127, 0.25], ["O", "12i", 0.0937, 0.3457, 0.5663]], "relaxed_in": "r²SCAN", "starting_structure": "a guess, made by putting other elements into another crystal's structure, and relaxing or resizing it with learned potentials"}, "values": {"binding_energy_shift_eV": null, "counted_from": "the Fermi level", "reference_counted_from": "the Fermi level"}, "ground_state": {"method": "r²SCAN", "program": "our DFT code", "energy_above_hull_meV_per_atom": 0, "magnetic_order": "ferromagnetic", "kind_of_order_is_decided_in_this_method": false}, "notes_on_the_results": {"notes": ["A magnetic oxide or halide that has no gap here may be a false metal, whose orbitals can rearrange throughout the supercell once the hole lowers the symmetry, and so make the hole too cheap. In a cell of 44 atoms a hole's cost differs by 0.45 eV, for that reason or another, so these numbers aren't counted as this crystal's values.", "These are the figures that aren't counted. O1: 529.93 eV, which is 0.07 lower than in IrO₂: +0.35 from the level's depth in the ground state, and −0.43 from the screening of the hole. O2: 528.75 eV, which is 1.25 lower than in IrO₂: −2.23 from the level's depth in the ground state, and +0.98 from the screening of the hole. O3: 528.83 eV, which is 1.17 lower than in IrO₂: −2.19 from the level's depth in the ground state, and +1.02 from the screening of the hole. O4: 528.57 eV, which is 1.43 lower than in IrO₂: −2.17 from the level's depth in the ground state, and +0.74 from the screening of the hole. Their mean over the atoms is 528.86 eV, which is 1.14 lower than in IrO₂: −1.83 from the level's depth in the ground state, and +0.69 from the screening of the hole.", "The spins were started in the crystal's ferromagnetic order. The reference, IrO₂, is calculated with no moments allowed, so any shift includes what the moments themselves do. The calculated moment on O, if it is real, would split the line into a multiplet. That is left out, since the level is averaged over both spins, so a spectrum's tallest peak may lie elsewhere. The hole changes its atom's valence moment from 0.3 to 0.0 μB at O1. A real line then has satellites, and this is the energy of its best screened part.", "The crystal has too few states at the Fermi level to take the hole's electron, so the supercell is left charged, with no correction for that. The energies may be too low by 0.1 to 0.3 eV.", "The remaining notes are on the crystal's structure and ground state.", "The magnetic order is undecided, since the runs disagree on how the lowest states rank.", "The crystal's O₂ or O₃ groups have unpaired electrons, which r²SCAN spreads into a band. The superoxides of K, Rb and Cs are really insulators (Kováčik et al., 2012, arXiv:1206.1423), and this crystal may well be one too."]}, "run_times": {"this_property": ["VASP, r²SCAN ground state with its core levels, 2 runs: 61 s (6 atoms, 1,408 k-points) and 49 min (44 atoms, 175 k-points, spin-polarised) on 16 vCPUs (AMD EPYC).", "VASP, r²SCAN ΔSCF core-level binding energy from a ground state and a core-hole run, 13 runs: from 15 min (48 atoms, 75 k-points) to 6.5 h (88 atoms, 3×3×3 k-mesh, spin-polarised) on 16 vCPUs, summing to 23 h.", "Together these used 387 vCPU-hours.", "Its runs, timed or not, include those on its reference."]}}